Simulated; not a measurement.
{"material": "amorphous SiO₂/largely crystalline HfO₂ with an oxide layer of 75% Th and 25% Mo", "family": "dipole layers between amorphous silica and largely crystalline hafnia", "design": {"dopant": "Mo", "codopant": "Th", "share": 75}, "added_cations_1e14_per_cm2": {"Mo": 1.81, "Th": 5.44}, "method": "Learned potentials made this structure. NEP89 quenched the two films, and PET-MAD relaxed them, and then, with every mass set to 25 u, melted the middle of the stack at 5000 K, held it at 3200 K for 4.5 ps, cooled it to 1400 K in 9 ps and then to 100 K, and relaxed it. r²SCAN at 500 eV (PAW, Γ point, dipole correction) then relaxed it for up to 12 steps, towards 0.12 eV/Å. Atoms tagged 0 stayed where the potentials put them, and those tagged 2 moved as one body. The undoped stacks' and crystalline oxides' values were calculated beforehand in the DFT code, with the same PAW files. A threshold shift is the vacuum step of a blank, which is the same stack with a layer of HfO₂, less this stack's.", "check_against_measurements": "This method missed its check: for six elements, differences between mean shifts were 0.32 V off, where 0.25 was allowed and predicting no change gives 0.44. That supports a large change's direction, and not its size. The other quantities are unchecked. No measured shift was compared for Mo. No measured shift was compared for Th.", "limits": "There is no silicon channel, gate metal or fixed charge, and the layer was put at the interface by hand. The potentials have no explicit long-range electrostatics. PET-MAD's energies favour large dipoles more than r²SCAN's do, so it probably exaggerates differences between layers. The slab's free faces can set its gap. The melt's height is fixed by an assumed volume for each oxide, which the added thickness mostly repeats.", "note": "This is one small glass. Its step scatters from glass to glass by 0.6 to 1.2 V, depending on the layer, so only the mean of many is a prediction. A state's shares are as the DFT code divides it among the atoms, and another division would give other shares.", "zero_of_the_shifts": "The blank only adds HfO₂ to HfO₂, which should shift nothing, yet its vacuum step lies 0.26 ± 0.05 V from that of the stack with no layer, for an unknown cause. So the zero of these shifts is unsure by about that much, and those from the blank were mostly more negative than the measured ones.", "threshold_shift_of_all_cells_V": {"mean": -0.302, "standard_error": 0.068, "cells": 125, "mean_from_the_stack_with_no_layer": -0.033}, "left_out_of_the_mean_because": "the gap was under 0.2 eV", "r2SCAN": {"vacuum_step_hafnia_less_silica_eV": -2.434, "slab_gap_eV": 0.063, "highest_filled_state_shares": {"O": 0.94, "Si": 0.06, "Hf": 0.0, "Th": 0.0, "Mo": 0.0}, "lowest_empty_state_shares": {"O": 0.41, "Si": 0.0, "Hf": 0.04, "Th": 0.02, "Mo": 0.53}, "threshold_shift_V": 1.686, "largest_force_left_eV_per_angstrom": 0.102, "dopants": {"Mo": {"effective_coordination_number": 4.23, "oxygen_bond_angstrom": 1.793, "share_of_its_oxygens_on_Si": 0.0, "share_of_its_oxygens_on_Hf": 0.56}, "Th": {"effective_coordination_number": 5.11, "oxygen_bond_angstrom": 2.306, "share_of_its_oxygens_on_Si": 0.32, "share_of_its_oxygens_on_Hf": 0.44}}, "Si_O_Si_bridges": 43, "oxygens_on_one_Si": 10, "O_O_bonds": 0}, "structure_from_the_learned_potentials": {"cell_angstrom": [10.5, 10.5, 30.0], "elements": "O Si Si O Si Si O O O O O O O O Si Si O Si O O Si O Si O O O O O O O O O Si Si Si Si O Si O O O O O O O O O Si Si Si O O Si O Si Si Si O O Si O Si O O O O O O O O Si O O O O Hf O Hf Hf O O Hf O O Hf O O O O O O O O O Hf O O O O Hf Hf O Hf Hf Hf O O Hf O Hf O O Hf Hf Hf O Hf O Hf Hf O Hf O O O O O O O O O O O O Hf O O Hf O O Hf Hf O O Th Th O O Mo Th O O O O O O O Th O O Mo O O O O Th O O Th O", "tags": "00111101010010011110101010000111100000111001111110000100010111100000100121211221211121122222111212121221122221222221121211111112212111122221121211111111111111111111111111", "positions_angstrom": [[3.792, 8.636, 7.755], [7.759, 6.128, 6.022], [8.509, 0.984, 8.618], [1.426, 3.115, 12.328], [10.193, 8.897, 8.78], [1.741, 9.652, 10.965], [2.529, 9.743, 5.826], [3.874, 6.503, 12.318], [0.84, 8.974, 7.629], [9.679, 7.398, 8.955], [9.82, 1.981, 8.157], [0.315, 0.647, 6.137], [1.401, 0.431, 11.996], [5.934, 2.507, 5.731], [5.158, 8.145, 8.496], [1.175, 8.706, 15.17], [5.944, 2.377, 14.175], [3.269, 0.999, 9.137], [2.861, 8.496, 18.998], [5.305, 6.587, 8.114], [2.294, 1.844, 11.85], [7.894, 6.068, 7.633], [4.675, 5.32, 11.463], [7.062, 10.428, 5.686], [4.078, 5.122, 9.981], [6.581, 5.103, 5.574], [7.075, 1.338, 7.883], [5.059, 8.904, 5.448], [7.426, 7.683, 5.613], [5.255, 8.401, 10.088], [2.07, 8.287, 11.788], [5.884, 1.503, 11.697], [7.576, 4.973, 11.15], [0.003, 4.905, 6.16], [1.467, 10.311, 6.91], [2.9, 5.617, 5.955], [6.392, 8.9, 7.753], [5.436, 4.038, 6.039], [5.631, 8.384, 16.973], [1.388, 5.784, 12.736], [8.354, 1.991, 12.456], [0.161, 3.307, 6.007], [8.515, 2.015, 5.834], [8.088, 4.886, 12.658], [3.009, 10.086, 10.089], [2.485, 4.208, 14.511], [2.729, 2.07, 10.321], [1.279, 4.292, 13.442], [7.335, 2.041, 11.179], [7.073, 1.446, 6.265], [10.377, 5.223, 7.759], [4.625, 1.343, 8.463], [3.629, 8.592, 6.119], [8.695, 5.35, 10.062], [6.535, 8.962, 6.114], [9.963, 1.967, 6.537], [4.356, 5.309, 8.378], [3.58, 1.68, 12.867], [9.2, 5.596, 5.439], [5.033, 2.394, 12.816], [8.134, 1.059, 10.194], [2.363, 7.073, 12.815], [0.325, 9.408, 10.216], [1.372, 5.433, 5.487], [4.016, 4.548, 5.368], [2.956, 5.472, 7.58], [5.168, 4.098, 7.654], [2.117, 0.875, 7.984], [9.019, 9.958, 8.396], [3.246, 7.139, 5.547], [9.157, 5.873, 8.612], [7.07, 3.524, 10.62], [4.381, 7.513, 24.632], [4.465, 9.074, 20.893], [0.883, 10.327, 24.587], [6.137, 10.358, 20.622], [0.93, 7.999, 16.623], [0.883, 3.707, 23.098], [4.383, 8.959, 23.11], [1.015, 3.935, 20.941], [6.135, 5.122, 22.616], [2.484, 5.344, 20.528], [7.917, 9.179, 21.054], [8.949, 1.212, 14.927], [4.382, 3.706, 23.1], [7.85, 1.797, 17.435], [9.405, 9.267, 18.764], [6.135, 10.372, 22.626], [0.882, 5.072, 24.572], [7.88, 10.326, 24.587], [7.885, 5.074, 24.573], [2.633, 5.121, 22.616], [0.85, 9.406, 20.757], [6.214, 5.959, 11.289], [2.787, 0.729, 16.952], [7.88, 2.269, 24.628], [7.39, 6.811, 16.226], [7.88, 7.513, 24.631], [4.266, 0.136, 15.751], [6.132, 6.369, 24.202], [4.746, 7.82, 18.903], [4.38, 2.267, 24.631], [0.883, 8.96, 23.113], [7.93, 2.718, 19.272], [0.866, 8.239, 18.617], [2.633, 2.592, 22.815], [9.633, 7.846, 22.821], [7.882, 8.96, 23.111], [9.631, 10.372, 22.631], [6.022, 5.091, 20.417], [6.132, 7.846, 22.82], [2.632, 10.373, 22.628], [9.632, 6.367, 24.203], [9.631, 1.125, 24.212], [2.632, 6.368, 24.202], [9.878, 1.509, 19.354], [7.672, 8.185, 17.895], [0.882, 2.269, 24.627], [0.941, 2.836, 19.264], [6.132, 1.121, 24.209], [4.727, 1.234, 20.769], [9.461, 10.326, 20.547], [6.341, 9.277, 18.978], [1.341, 10.275, 18.233], [2.674, 4.068, 18.879], [1.221, 6.513, 19.584], [8.598, 4.604, 16.349], [9.631, 2.594, 22.817], [4.386, 10.325, 24.584], [4.218, 6.48, 17.246], [4.383, 5.072, 24.573], [4.264, 6.335, 20.199], [0.856, 5.161, 16.795], [2.263, 1.676, 20.087], [2.81, 10.218, 20.258], [9.633, 5.121, 22.615], [6.13, 2.593, 22.816], [7.881, 3.708, 23.098], [2.633, 7.847, 22.82], [6.589, 6.627, 19.121], [4.175, 2.493, 19.349], [2.632, 1.123, 24.21], [7.693, 1.156, 20.433], [0.882, 7.513, 24.631], [9.077, 10.227, 13.082], [5.953, 8.584, 12.109], [10.312, 8.861, 14.281], [5.435, 7.594, 14.284], [5.663, 6.808, 15.842], [6.328, 0.473, 15.776], [6.888, 10.038, 13.784], [6.002, 3.501, 19.004], [4.79, 3.944, 12.299], [10.358, 4.056, 14.155], [1.496, 10.276, 15.562], [9.382, 6.875, 18.064], [4.314, 3.929, 20.94], [8.302, 3.412, 14.263], [7.983, 8.746, 11.805], [7.71, 4.019, 20.857], [9.765, 5.241, 17.455], [3.958, 2.506, 17.191], [1.202, 2.216, 17.245], [2.271, 7.77, 14.308], [8.076, 9.588, 16.528], [9.869, 0.551, 16.995], [5.304, 5.076, 15.487], [9.626, 4.002, 18.773], [3.216, 4.48, 16.519], [3.932, 0.412, 18.595]]}, "structure_after_r2SCAN": {"cell_angstrom": [10.5, 10.5, 30.0], "elements": "O Si Si O Si Si O O O O O O O O Si Si O Si O O Si O Si O O O O O O O O O Si Si Si Si O Si O O O O O O O O O Si Si Si O O Si O Si Si Si O O Si O Si O O O O O O O O Si O O O O Hf O Hf Hf O O Hf O O Hf O O O O O O O O O Hf O O O O Hf Hf O Hf Hf Hf O O Hf O Hf O O Hf Hf Hf O Hf O Hf Hf O Hf O O O O O O O O O O O O Hf O O Hf O O Hf Hf O O Th Th O O Mo Th O O O O O O O Th O O Mo O O O O Th O O Th O", "tags": "00111101010010011110101010000111100000111001111110000100010111100000100121211221211121122222111212121221122221222221121211111112212111122221121211111111111111111111111111", "positions_angstrom": [[3.792, 8.636, 7.755], [7.759, 6.128, 6.022], [8.516, 0.972, 8.584], [1.399, 2.983, 12.296], [10.174, 8.896, 8.751], [1.78, 9.588, 10.862], [2.529, 9.743, 5.826], [3.955, 6.438, 12.214], [0.84, 8.974, 7.629], [9.67, 7.404, 8.952], [9.82, 1.981, 8.157], [0.315, 0.647, 6.137], [1.47, 0.324, 11.969], [5.934, 2.507, 5.731], [5.158, 8.145, 8.496], [1.356, 8.663, 14.85], [6.002, 2.249, 14.104], [3.289, 0.985, 9.102], [3.308, 8.29, 18.626], [5.305, 6.587, 8.114], [2.334, 1.767, 11.82], [7.894, 6.068, 7.633], [4.768, 5.256, 11.406], [7.062, 10.428, 5.686], [4.104, 5.05, 9.965], [6.581, 5.103, 5.574], [7.075, 1.338, 7.883], [5.059, 8.904, 5.448], [7.426, 7.683, 5.613], [5.249, 8.378, 10.084], [2.072, 8.154, 11.553], [5.909, 1.466, 11.596], [7.647, 4.915, 11.138], [0.003, 4.905, 6.16], [1.467, 10.311, 6.91], [2.9, 5.617, 5.955], [6.392, 8.9, 7.753], [5.436, 4.038, 6.039], [6.089, 8.224, 16.596], [1.448, 5.7, 12.545], [8.36, 2.018, 12.394], [0.161, 3.307, 6.007], [8.515, 2.015, 5.834], [8.109, 4.803, 12.661], [3.028, 10.047, 10.008], [2.682, 4.182, 14.26], [2.738, 2.023, 10.305], [1.358, 4.246, 13.322], [7.358, 2.028, 11.116], [7.073, 1.446, 6.265], [10.377, 5.223, 7.759], [4.625, 1.343, 8.463], [3.629, 8.592, 6.119], [8.774, 5.337, 10.078], [6.535, 8.962, 6.114], [9.963, 1.967, 6.537], [4.356, 5.309, 8.378], [3.627, 1.642, 12.833], [9.2, 5.596, 5.439], [5.098, 2.327, 12.75], [8.198, 1.017, 10.182], [2.438, 6.974, 12.589], [0.297, 9.459, 10.192], [1.372, 5.433, 5.487], [4.016, 4.548, 5.368], [2.956, 5.472, 7.58], [5.168, 4.098, 7.654], [2.117, 0.875, 7.984], [9.004, 9.944, 8.349], [3.246, 7.139, 5.547], [9.157, 5.873, 8.612], [7.129, 3.499, 10.53], [4.873, 7.38, 24.21], [4.954, 8.929, 20.476], [1.375, 10.194, 24.165], [6.61, 10.235, 20.208], [1.078, 7.996, 16.313], [1.375, 3.574, 22.675], [4.875, 8.826, 22.688], [1.565, 3.764, 20.534], [6.627, 4.989, 22.194], [2.989, 5.188, 20.103], [8.396, 9.071, 20.639], [9.388, 1.183, 14.582], [4.874, 3.574, 22.678], [8.314, 1.845, 16.967], [9.86, 9.231, 18.365], [6.627, 10.239, 22.204], [1.374, 4.94, 24.15], [8.372, 10.194, 24.165], [8.377, 4.941, 24.15], [3.125, 4.988, 22.194], [1.303, 9.242, 20.358], [6.295, 5.902, 11.213], [3.188, 0.537, 16.599], [8.372, 2.136, 24.206], [7.958, 6.771, 15.862], [8.372, 7.381, 24.209], [4.521, -0.228, 15.354], [6.624, 6.236, 23.78], [5.215, 7.685, 18.519], [4.872, 2.134, 24.208], [1.375, 8.828, 22.691], [8.443, 2.643, 18.842], [1.284, 8.125, 18.317], [3.125, 2.459, 22.393], [10.125, 7.713, 22.399], [8.374, 8.827, 22.689], [10.123, 10.24, 22.209], [6.495, 4.955, 20.0], [6.624, 7.713, 22.398], [3.124, 10.24, 22.206], [10.124, 6.235, 23.78], [10.123, 0.992, 23.79], [3.124, 6.236, 23.78], [10.363, 1.409, 18.936], [8.171, 8.084, 17.543], [1.374, 2.136, 24.205], [1.452, 2.692, 18.832], [6.624, 0.989, 23.787], [5.187, 1.09, 20.389], [9.919, 10.241, 20.128], [6.805, 9.145, 18.58], [1.875, 10.127, 17.933], [3.218, 3.915, 18.447], [1.67, 6.29, 19.126], [9.095, 4.616, 16.295], [10.123, 2.461, 22.395], [4.878, 10.192, 24.162], [4.685, 6.296, 16.858], [4.875, 4.94, 24.151], [4.752, 6.2, 19.834], [1.409, 5.079, 16.554], [2.776, 1.526, 19.636], [3.287, 10.069, 19.828], [10.125, 4.988, 22.193], [6.622, 2.46, 22.394], [8.373, 3.575, 22.676], [3.125, 7.714, 22.398], [7.041, 6.49, 18.7], [4.686, 2.33, 18.947], [3.124, 0.991, 23.788], [8.146, 1.036, 19.933], [1.374, 7.38, 24.209], [9.318, 10.265, 12.676], [6.177, 8.52, 12.01], [10.505, 8.892, 13.986], [5.836, 7.234, 13.996], [6.211, 6.589, 15.574], [6.546, 0.275, 15.584], [7.132, 9.987, 13.587], [6.479, 3.381, 18.593], [4.893, 3.897, 12.277], [10.482, 4.08, 14.115], [1.782, 10.206, 15.25], [9.84, 6.81, 17.951], [4.803, 3.782, 20.528], [8.436, 3.349, 14.283], [8.19, 8.727, 11.569], [8.182, 3.892, 20.452], [10.355, 5.212, 17.31], [4.466, 2.253, 16.786], [1.68, 2.079, 16.838], [2.438, 7.711, 14.054], [8.436, 9.571, 16.233], [10.272, 0.457, 16.53], [6.026, 4.79, 15.366], [10.181, 3.913, 18.564], [3.748, 4.276, 16.122], [4.483, 0.204, 18.187]]}, "run_times": ["melt and quench of 2 cells with the learned potential PET-MAD, 64 runs (170 atoms): 2,316 to 6,025 s each on 4 vCPUs (AMD EPYC, Intel Xeon).", "r²SCAN relaxation, 127 runs (170 atoms): 137 to 1,621 s each on 16 vCPUs (AMD EPYC, Intel Xeon).", "HSE06 single point, 4 runs (170 atoms): 528 to 2,302 s each on 16 vCPUs (AMD EPYC, Intel Xeon)."]}